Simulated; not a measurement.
{"formula": "BaRuAs", "space_group": "P4/nmm", "property": "electric field gradients and quadrupole couplings", "method": {"name": "r²SCAN+rVV10", "program": "dft", "known_error": "In our tests on 74 crystals, 83 quadrupole couplings of various elements lay typically 10% from the measured ones, and within 25% four times in five, though small ones can be far off."}, "notes": ["The gradients are for atoms at rest. Vzz is the tensor's principal value of largest size. A coupling is the size of eQVzz/h, for the isotope's tabulated quadrupole moment Q (Stone, IAEA, INDC(NDS)-0833, 2021)."], "caution": "Some of these results are doubtful; see the notes after them.", "values": {"sites": {"Ba": {"Vzz_1e21_V_per_m2": -11.6, "asymmetry": 0.0, "isotope": "137Ba", "quadrupole_coupling_size_MHz": 66.1, "highest_NQR_line_MHz": 33.1}, "Ru": {"Vzz_1e21_V_per_m2": 3.31, "asymmetry": 0.0, "isotope": "101Ru", "quadrupole_coupling_size_MHz": 36.8, "highest_NQR_line_MHz": 11.0}, "As": {"Vzz_1e21_V_per_m2": -2.24, "asymmetry": 0.0, "Vzz_axis": "along c", "isotope": "75As", "quadrupole_coupling_size_MHz": 16.8, "highest_NQR_line_MHz": 8.42}}}, "structure": {"origin_choice": 2, "cell": {"a": 4.18, "c": 9.796}, "sites": [["Ba", "2c", 0.25, 0.25, 0.2884], ["Ru", "2a", 0.75, 0.25, 0], ["As", "2c", 0.25, 0.25, 0.8728]], "relaxed_in": "r²SCAN+rVV10", "starting_structure": "a calculated one from the Alexandria database"}, "ground_state": {"method": "r²SCAN+rVV10", "program": "dft", "energy_above_hull_meV_per_atom": 150, "magnetic_order": "none"}, "notes_on_the_results": {"notes": ["By Löwdin's projections, As's p orbital along the axis of Vzz holds 1.24 electrons, and the two across it 1.16 each on average. These counts move charge from anions to cations, so they compare only between sites with like neighbours, and to about 0.03 electron. In our tests an imbalance of under 0.2 electron followed the gradient poorly.", "At Ba and Ru, a coarser mesh of k-points may change the gradient by up to a quarter, or by 0.04 × 10²¹ V/m² where it is small."]}, "run_times": {"this_property": ["r²SCAN+rVV10 single point with electric field gradients (6 atoms, 2,352 k-points): 7 s on 16 vCPUs (AMD EPYC).", "r²SCAN+rVV10 single point with electric field gradients (6 atoms, 1,152 k-points): 19 s on 4 vCPUs (Intel Xeon).", "r²SCAN+rVV10 single point (6 atoms, 576 k-points): 21 s on 4 vCPUs (Intel Xeon).", "Together these used 4.5 vCPU-minutes."]}}